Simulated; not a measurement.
{"formula": "CuSnF6", "space_group": "P-1", "property": "orbital make-up of the electronic states", "method": {"name": "r²SCAN, with Löwdin's projections of the states", "program": "our DFT code", "known_error": "In our tests on 61 crystals, our DFT code and VASP agreed within 0.05 eV on a centre and 1 point on a share nine times in ten, but another choice of orbitals often changes a share by 10 to 60% of itself, and typically moves a centre by 0.1 eV, or by 0.3 for an early metal's d and 0.7 for a metal's p."}, "notes": ["Our DFT code projects the states on free atoms' orbitals, made orthogonal by Löwdin's method, and our own script averages over energy, so counts and shares are approximate.", "A shell's centre is the mean energy of the middle 80% of its filled states, over all its element's atoms, and its marks are the means around their 10% and 90% points. Its count includes its share of the bonds, so a formally empty shell has one too.", "What a shell has below the lowest energy that is counted, as in the 2s bands of N, O and F, is left out, so its count can be short.", "Energies are from the valence-band top, and states are counted down to −12 eV, or −17 for Sn 5s. A shell may have gaps between its marks, so its centre is a mean and needn't be a level. Weight in a distant band can pull a mark far out, and the centre too.", "The shares of the highest filled and the lowest empty state are means over any states that are degenerate with them. Those within 0.3 eV can differ, since a flatter band nearby can outweigh that state.", "The rest of the states lies in shells that aren't named, such as most elements' outer s, or in no orbital, as between the atoms. Most metals' empty p shells aren't projected on, so their neighbours' counts and shares take in part of that weight.", "These states are calculated without spin–orbit coupling, which would split Sn 5p.", "The remaining notes are on the crystal's structure and ground state.", "r²SCAN can choose the wrong magnetic order, or give one to a crystal that really has none."], "caution": "The crystal's structure or ground state is in some doubt; see the notes after the results.", "values": {"filled_shells": {"Cu 3d": {"electrons_per_atom": 9.1, "centre_eV": -2.08, "lower_mark_eV": -5.1, "upper_mark_eV": -0.6}, "Sn 5s": {"electrons_per_atom": 0.5, "centre_eV": -8.15, "lower_mark_eV": -8.4, "upper_mark_eV": -5.6}, "Sn 5p": {"electrons_per_atom": 0.6, "centre_eV": -5.61, "lower_mark_eV": -6.8, "upper_mark_eV": -3.4}, "F 2p": {"electrons_per_atom": 5.6, "centre_eV": -4.12, "lower_mark_eV": -6.4, "upper_mark_eV": -2.7}}, "shares_within_0.3_eV_of_the_valence_band_top_percent": {"Cu 3d": 79, "F 2p": 17, "the rest": 3}, "shares_within_0.3_eV_of_the_conduction_band_bottom_percent": {"Cu 3d": 77, "F 2p": 18, "Sn 5s": 1, "Sn 5p": 1, "the rest": 3}, "shares_of_the_highest_filled_state_percent": {"Cu 3d": 77, "F 2p": 20, "the rest": 3}, "shares_of_the_lowest_empty_state_percent": {"Cu 3d": 79, "F 2p": 16, "Sn 5p": 1, "the rest": 3}}, "structure": {"cell": {"a": 5.024, "b": 5.081, "c": 5.405, "alpha": 63.18, "beta": 89.67, "gamma": 62.09}, "sites": [["Cu", "1a", 0, 0, 0], ["Sn", "1f", 0.5, 0, 0.5], ["F", "2i", 0.1216, 0.1245, 0.2482], ["F", "2i", 0.2431, 0.1372, 0.7515], ["F", "2i", 0.4059, 0.4702, 0.2645]], "relaxed_in": "r²SCAN", "starting_structure": "a calculated one from the Materials Project"}, "ground_state": {"method": "r²SCAN", "program": "our DFT code", "energy_above_hull_meV_per_atom": 0, "magnetic_order": "antiferromagnetic", "kind_of_order_is_decided_in_this_method": false}, "notes_on_the_results": {"notes": ["The remaining notes are on the crystal's structure and ground state.", "The crystal's relaxation began in space group R-3 with 8 atoms in the primitive cell, and didn't keep that symmetry.", "The magnetic order is undecided, since the lowest states are too close to rank with confidence.", "Without a U, the gap in r²SCAN of a compound with moments on an open d shell can be several times too narrow."]}, "run_times": {"this_property": ["Our DFT code, r²SCAN single point with density of states (16 atoms, 100 k-points, 880-point k-mesh for the density of states, spin-polarised): 62 s on 16 vCPUs (AMD EPYC)."]}}